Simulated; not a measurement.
{"material": "Pnma NiSi(001) on P6₃/mmc NiAs(10-11)", "family": "joints between two conductors", "design": {"substrate": "NiAs", "film": "NiSi", "fit": 1}, "method": "One abrupt interface between two stoichiometric slabs in vacuum, at 0 K, with the film strained to the substrate. Indices are on the axes of each space group's standard setting. Each crystal was relaxed beforehand in r²SCAN+rVV10 in VASP. The learned potential PET-MAD ranked its faces and endings, and with D3 chose the arrangement, and but for magnetic metals and some other magnets set the film's thinning and inner displacements and each slab's far face, which DFT holds as they are. r²SCAN+rVV10 in our DFT code (PAW, 480 eV, dipole correction) relaxed up to 6 Å on each side of the interface, and the same atoms of each slab alone, for up to three pairs of endings. The values are those of the pair with the highest work of separation less the cost of its two cuts, which is the potential's less what the bare slabs gain in DFT. That pair's bare substrate is then looked up in a table, made once beforehand, of the slabs that this library's calculations relaxed for the same cut of that face. The lowest in the same cell and on the same k-mesh is taken, unless one on another mesh, or in a smaller cell that tiles this one, is clearly lower. Any with more paired anions is passed over. The table's slab is run as it stands, in this cell and on this k-mesh, and here it's 0.13 J/m² lower than the search's own. So the work of separation, the substrate's bare levels and the contact potential are that slab's. The bare film is the search's own, and may not be its lowest.", "check_against_measurements": {"summary": "The works were compared with published values for 30 pairs. The 6 pairs of solid elements, whose values rest on estimated surface energies, were 0.27 J/m² off (root mean square), but the 24 of a metal on a carbide, nitride or boride, mostly measured as liquid drops and then raised by 28% (the median by which the solid metals' calculated surface energies exceed their liquids' measured surface tensions), were 1.3 J/m² too high on average, and their differences hardly beat predicting none (1.15 against 1.26 J/m²). The work functions of 41 faces, nearly all of elements, were 0.31 eV off, and 0.11 eV too low on average. Works between other compounds, and the distance, are unchecked. About a fifth of the library was added after this comparison: most of its magnets, ordered alloys and semimetals, every crystal of over 24 atoms, and those with Pr, Nd or a noble gas.", "properties": {"work of separation": {"bar": "missed, with an error in a change of 1.18 J/m², against a bar of 0.45 and 1.44 for predicting no change", "least_change_taken_as_resolved": "1.45 J/m²"}, "contact potential": {"bar": "missed, with an error in a change of 0.41 eV, against a bar of 0.30 and 0.82 for predicting no change", "least_change_taken_as_resolved": "0.45 eV"}}}, "warnings": ["Nothing tests how far the two crystals would react in time, or whether this interface could be grown. Other faces, endings or oxygen contents can give very different values."], "caution": "Some of these results are doubtful; see the notes after them.", "substrate": {"formula": "NiAs", "space_group": "P6_3/mmc", "lattice_lengths_A": [3.593, 3.593, 4.999], "face": "(10-11)", "cells_in_the_ending": 1, "outer_planes_before_relaxing": "Ni, NiAs at 1.2 Å, As at 1.5 Å, Ni at 2.6 Å", "on_the_relaxed_bare_face": "each element's outermost atom lies at a depth of 0.0 Å for Ni and 0.2 Å for As", "bare_work_function_eV": 4.89}, "film": {"formula": "NiSi", "space_group": "Pnma", "lattice_lengths_A": [5.109, 3.329, 5.567], "face": "(001)", "cells_in_the_ending": 1, "outer_planes_before_relaxing": "Si, Ni at 0.6 Å, Ni at 1.3 Å, Si at 1.9 Å", "on_the_relaxed_bare_face": "each element's outermost atom lies at a depth of 0.0 Å for Si and 0.6 Å for Ni", "note": "The lattice lengths are the unstrained crystal's, and the bare levels the strained film's.", "bare_work_function_eV": 4.55}, "fit": "6 cells of NiSi(001) on 5 of NiAs(10-11), with [110] along [2-1-1-3], in 105.8 Å² and 220 atoms; the film is strained by +3.3% and +0.4% in the plane and −2.8% along its normal", "values": {"work_of_separation_J_per_m2": 2.68, "shortest_distance_across_A": 2.23, "contact_potential_eV": -0.35}, "standard_errors": {}, "definitions": {"work_of_separation_J_per_m2": "The energy to part the interface into two relaxed slabs, with the film still strained.", "shortest_distance_across_A": "The shortest distance between an atom of the substrate and one of the film.", "contact_potential_eV": "The film's work function less the substrate's, on the bare faces that join."}, "search": ["the learned potential PET-MAD, with D3's dispersion, relaxed 32 placings of 2 pairs of endings, and has a work of separation of 2.95 J/m² for this one, against its own bare slabs", "NiAs ends, before relaxing and in one cell of its face, in Ni, NiAs at 1.2 Å, As at 1.5 Å, Ni at 2.6 Å", "NiSi ends, before relaxing and in one cell of its face, in Si, Ni at 0.6 Å, Ni at 1.3 Å, Si at 1.9 Å"], "other_endings": ["with NiAs ending in NiAs, As at 0.4 Å, Ni at 1.5 Å, NiAs at 2.8 Å, the search's own cells rank 0.77 J/m² behind in the same DFT, and that pair was taken no further"], "bonding": "shortest distance across 2.23 Å (Si–Ni, the film's atom first); contacts within 1.17 times their covalent radii and 0.7 Å of both atoms' shortest: Si–Ni 12.3 per nm² at 2.23–2.45 Å, Ni–Ni 13.2 per nm² at 2.39–2.87 Å, Si–As 0.9 per nm² at 2.40 Å, Ni–As 5.7 per nm² at 2.43–2.83 Å", "structure": {"cell_A": [[1.797, 5.889, 0.0], [-16.171, 5.889, 0.0], [0.0, 0.0, 38.4]], "symbols": "As Ni As Ni As Ni As Ni As Ni As Ni As Ni As Ni As Ni As Ni As Ni As Ni As Ni As Ni As Ni As Ni As Ni As Ni As Ni As Ni As Ni As Ni As Ni As Ni As Ni As Ni As Ni As Ni As Ni As Ni As Ni As Ni As Ni As Ni As Ni As Ni As Ni As Ni As Ni As Ni As Ni As Ni As Ni As Ni As Ni As Ni As Ni As Ni As Ni As Ni Si Ni Ni Si Si Ni Ni Si Si Ni Ni Si Si Ni Ni Si Si Ni Ni Si Si Ni Ni Si Si Ni Ni Si Si Ni Ni Si Si Ni Ni Si Si Ni Ni Si Si Ni Ni Si Si Ni Ni Si Si Ni Ni Si Si Ni Ni Si Si Ni Ni Si Si Ni Ni Si Si Ni Ni Si Si Ni Ni Si Si Ni Ni Si Si Ni Ni Si Si Ni Ni Si Si Ni Ni Si Si Ni Ni Si Si Ni Ni Si Si Ni Ni Si Si Ni Ni Si Si Ni Ni Si Si Ni Ni Si Si Ni Ni Si Si Ni Ni Si", "substrate_atoms": 100, "positions_from_the_learned_potential_A": [[-12.58, 5.95, 6.7], [-10.78, 7.49, 7.15], [-12.58, 8.95, 7.09], [-12.58, 11.11, 8.2], [-10.78, 7.32, 9.41], [-12.58, 8.95, 9.54], [-12.58, 4.72, 9.7], [-12.58, 6.85, 10.92], [-12.58, 9.0, 11.96], [-12.58, 4.72, 12.18], [-10.78, 6.33, 12.4], [-10.74, 8.49, 13.46], [-12.54, 4.71, 14.67], [-10.73, 6.28, 14.7], [-12.56, 8.08, 14.9], [-12.56, 10.2, 16.13], [-10.87, 6.37, 16.97], [-12.73, 7.76, 17.17], [-10.98, 8.88, 18.29], [-12.62, 5.23, 18.04], [-8.99, 5.95, 6.7], [-7.19, 7.49, 7.15], [-8.98, 8.95, 7.09], [-10.78, 5.23, 8.2], [-7.19, 7.32, 9.41], [-8.98, 8.95, 9.54], [-8.98, 4.72, 9.7], [-8.99, 6.85, 10.92], [-8.98, 9.0, 11.96], [-8.98, 4.72, 12.18], [-7.19, 6.33, 12.4], [-7.21, 8.46, 13.46], [-9.04, 4.63, 14.69], [-7.21, 6.33, 14.82], [-8.99, 7.94, 15.07], [-10.87, 4.01, 16.37], [-7.13, 6.23, 17.25], [-8.99, 7.55, 17.93], [-9.1, 3.32, 17.82], [-10.05, 5.22, 18.68], [-5.39, 5.95, 6.7], [-3.6, 7.49, 7.15], [-7.19, 3.06, 7.09], [-7.19, 5.23, 8.2], [-3.59, 7.32, 9.41], [-7.19, 3.06, 9.54], [-5.39, 4.72, 9.7], [-5.39, 6.85, 10.92], [-7.19, 3.11, 11.96], [-5.39, 4.72, 12.18], [-3.59, 6.33, 12.4], [-5.41, 2.6, 13.47], [-5.43, 4.76, 14.6], [-3.57, 6.39, 14.81], [-5.41, 7.96, 14.95], [-7.24, 4.16, 16.15], [-3.53, 6.36, 17.23], [-5.39, 7.85, 17.31], [-5.44, 3.59, 17.68], [-5.19, 5.72, 18.72], [-0.0, 0.07, 6.7], [-14.38, 7.49, 7.15], [-0.0, 3.06, 7.09], [-0.0, 5.23, 8.2], [-14.37, 7.32, 9.41], [0.0, 3.06, 9.54], [-14.37, 10.61, 9.7], [-0.0, 0.96, 10.92], [0.0, 3.11, 11.96], [-14.37, 10.61, 12.18], [-14.37, 6.33, 12.4], [-14.39, 8.52, 13.47], [-14.33, 10.74, 14.6], [-14.33, 6.46, 14.84], [0.0, 2.2, 14.99], [0.08, 4.38, 16.14], [-14.54, 6.36, 17.44], [-0.11, 2.3, 17.34], [-14.26, 9.46, 17.52], [-0.09, 0.65, 19.02], [-1.8, 5.95, 6.7], [-1.8, 1.6, 7.15], [-3.59, 3.06, 7.09], [-3.6, 5.23, 8.2], [-1.8, 1.44, 9.41], [-3.59, 3.06, 9.54], [-1.8, 4.72, 9.7], [-1.8, 6.85, 10.92], [-3.59, 3.11, 11.96], [-1.8, 4.72, 12.18], [-0.0, 6.33, 12.4], [-1.8, 2.62, 13.47], [-1.77, 4.79, 14.61], [0.01, 6.46, 14.86], [-3.6, 2.15, 14.95], [-3.64, 4.27, 16.08], [0.03, 6.42, 17.38], [-3.58, 2.11, 17.3], [-1.88, 3.88, 17.67], [-1.75, 6.12, 18.89], [-12.63, 7.81, 31.7], [-11.4, 9.7, 31.48], [-13.96, 6.31, 30.83], [-13.36, 10.24, 30.44], [-11.17, 8.95, 29.32], [-12.36, 6.95, 28.89], [-13.11, 9.44, 28.2], [-13.74, 5.57, 27.68], [-12.62, 7.8, 26.71], [-11.44, 9.83, 26.19], [-13.99, 6.4, 25.51], [-13.37, 10.26, 24.99], [-11.19, 9.0, 24.02], [-12.39, 6.96, 23.47], [-13.08, 9.37, 22.82], [-13.77, 5.48, 22.26], [-12.59, 7.7, 21.24], [-11.62, 9.72, 20.6], [-14.02, 6.25, 20.1], [-13.72, 10.32, 19.69], [0.25, 0.94, 31.7], [-14.7, 8.72, 31.48], [0.71, 5.32, 30.83], [-0.49, 3.37, 30.44], [-14.47, 7.97, 29.32], [-15.65, 5.97, 28.89], [-0.24, 2.57, 28.2], [0.94, 4.59, 27.68], [0.26, 0.93, 26.71], [-14.74, 8.85, 26.19], [0.68, 5.42, 25.51], [-0.49, 3.39, 24.99], [-14.5, 8.0, 23.99], [-15.67, 5.95, 23.46], [-0.28, 2.46, 22.84], [0.94, 4.45, 22.4], [0.17, 0.81, 21.29], [-14.67, 8.71, 20.96], [0.28, 5.04, 20.3], [-0.35, 2.87, 19.64], [-1.25, 5.85, 31.7], [-1.82, 1.85, 31.48], [-2.58, 4.34, 30.83], [-3.78, 2.38, 30.44], [-1.59, 1.1, 29.32], [-0.98, 4.99, 28.89], [-3.53, 1.58, 28.2], [-2.36, 3.61, 27.68], [-1.24, 5.84, 26.71], [-1.86, 1.98, 26.19], [-2.61, 4.43, 25.51], [-3.79, 2.4, 24.99], [-1.67, 1.12, 24.0], [-1.04, 4.97, 23.47], [-3.64, 1.53, 22.82], [-2.36, 3.45, 22.28], [-1.57, 5.81, 21.3], [-1.94, 1.72, 20.87], [-2.31, 4.08, 20.05], [-3.79, 2.38, 19.61], [-4.54, 4.87, 31.7], [-3.32, 6.75, 31.48], [-5.88, 3.36, 30.83], [-5.28, 7.29, 30.44], [-3.09, 6.01, 29.32], [-4.27, 4.01, 28.89], [-5.03, 6.49, 28.2], [-5.65, 2.63, 27.68], [-4.54, 4.86, 26.71], [-3.36, 6.89, 26.19], [-5.9, 3.45, 25.51], [-5.28, 7.31, 24.99], [-3.13, 6.04, 24.05], [-4.26, 4.01, 23.46], [-4.97, 6.51, 22.81], [-5.65, 2.69, 22.22], [-4.34, 4.88, 21.24], [-3.54, 6.94, 20.71], [-5.73, 3.57, 20.07], [-5.42, 7.78, 19.62], [-7.83, 3.89, 31.7], [-6.61, 5.77, 31.48], [-7.37, 8.27, 30.83], [-8.57, 6.31, 30.44], [-6.38, 5.03, 29.32], [-7.57, 3.03, 28.89], [-8.32, 5.51, 28.2], [-7.15, 7.53, 27.68], [-7.83, 3.88, 26.71], [-6.65, 5.91, 26.19], [-7.4, 8.36, 25.51], [-8.58, 6.33, 24.99], [-6.33, 5.1, 24.01], [-7.53, 3.09, 23.47], [-8.22, 5.56, 22.83], [-7.11, 7.61, 22.29], [-7.73, 3.99, 21.2], [-6.48, 6.02, 20.82], [-7.53, 8.48, 20.13], [-8.42, 6.31, 19.77], [-9.33, 8.8, 31.7], [-9.9, 4.79, 31.48], [-10.67, 7.29, 30.83], [-11.87, 5.33, 30.44], [-9.68, 4.05, 29.32], [-9.07, 7.94, 28.89], [-11.62, 4.53, 28.2], [-10.44, 6.55, 27.68], [-9.33, 8.78, 26.71], [-9.95, 4.92, 26.19], [-10.7, 7.38, 25.51], [-11.87, 5.35, 24.99], [-9.64, 4.14, 23.97], [-9.05, 8.02, 23.53], [-11.66, 4.57, 22.82], [-10.4, 6.61, 22.39], [-9.37, 8.87, 21.37], [-9.86, 4.93, 21.06], [-10.49, 7.4, 20.16], [-11.84, 5.47, 20.13]], "relaxed_positions_A": [[-12.58, 5.95, 6.7], [-10.78, 7.49, 7.15], [-12.58, 8.95, 7.09], [-12.58, 11.11, 8.2], [-10.78, 7.32, 9.41], [-12.58, 8.95, 9.54], [-12.58, 4.72, 9.7], [-12.58, 6.85, 10.92], [-12.58, 9.0, 11.96], [-12.58, 4.72, 12.18], [-10.78, 6.33, 12.4], [-10.73, 8.49, 13.52], [-12.56, 4.72, 14.68], [-10.73, 6.25, 14.7], [-12.58, 8.08, 14.92], [-12.53, 10.19, 16.2], [-10.88, 6.42, 16.96], [-12.74, 7.79, 17.2], [-10.97, 8.91, 18.3], [-12.64, 5.26, 18.07], [-8.99, 5.95, 6.7], [-7.19, 7.49, 7.15], [-8.98, 8.95, 7.09], [-10.78, 5.23, 8.2], [-7.19, 7.32, 9.41], [-8.98, 8.95, 9.54], [-8.98, 4.72, 9.7], [-8.99, 6.85, 10.92], [-8.98, 9.0, 11.96], [-8.98, 4.72, 12.18], [-7.19, 6.33, 12.4], [-7.21, 8.45, 13.49], [-9.03, 4.61, 14.69], [-7.25, 6.28, 14.85], [-8.99, 7.92, 15.14], [-10.87, 4.04, 16.4], [-7.09, 6.21, 17.29], [-8.99, 7.62, 17.86], [-9.04, 3.35, 17.86], [-10.08, 5.24, 18.66], [-5.39, 5.95, 6.7], [-3.6, 7.49, 7.15], [-7.19, 3.06, 7.09], [-7.19, 5.23, 8.2], [-3.59, 7.32, 9.41], [-7.19, 3.06, 9.54], [-5.39, 4.72, 9.7], [-5.39, 6.85, 10.92], [-7.19, 3.11, 11.96], [-5.39, 4.72, 12.18], [-3.59, 6.33, 12.4], [-5.4, 2.59, 13.48], [-5.44, 4.73, 14.61], [-3.58, 6.36, 14.81], [-5.41, 7.93, 14.97], [-7.25, 4.13, 16.2], [-3.5, 6.34, 17.26], [-5.36, 7.81, 17.32], [-5.42, 3.57, 17.73], [-5.13, 5.71, 18.78], [-0.0, 0.07, 6.7], [-14.38, 7.49, 7.15], [-0.0, 3.06, 7.09], [-0.0, 5.23, 8.2], [-14.37, 7.32, 9.41], [0.0, 3.06, 9.54], [-14.37, 10.61, 9.7], [-0.0, 0.96, 10.92], [0.0, 3.11, 11.96], [-14.37, 10.61, 12.18], [-14.37, 6.33, 12.4], [-14.41, 8.51, 13.48], [-14.33, 10.69, 14.62], [-14.35, 6.42, 14.85], [-0.02, 2.15, 15.02], [0.07, 4.36, 16.17], [-14.55, 6.39, 17.41], [-0.12, 2.29, 17.38], [-14.28, 9.49, 17.55], [-0.05, 0.64, 19.07], [-1.8, 5.95, 6.7], [-1.8, 1.6, 7.15], [-3.59, 3.06, 7.09], [-3.6, 5.23, 8.2], [-1.8, 1.44, 9.41], [-3.59, 3.06, 9.54], [-1.8, 4.72, 9.7], [-1.8, 6.85, 10.92], [-3.59, 3.11, 11.96], [-1.8, 4.72, 12.18], [0.0, 6.33, 12.4], [-1.8, 2.61, 13.48], [-1.77, 4.76, 14.62], [0.0, 6.4, 14.83], [-3.6, 2.11, 14.96], [-3.67, 4.25, 16.13], [0.05, 6.38, 17.43], [-3.54, 2.07, 17.31], [-1.9, 3.88, 17.72], [-1.74, 6.11, 18.93], [-12.6, 7.8, 31.79], [-11.38, 9.68, 31.56], [-13.94, 6.29, 30.92], [-13.34, 10.22, 30.53], [-11.15, 8.94, 29.41], [-12.34, 6.94, 28.97], [-13.09, 9.42, 28.29], [-13.71, 5.56, 27.77], [-12.6, 7.79, 26.79], [-11.42, 9.82, 26.28], [-13.97, 6.38, 25.59], [-13.34, 10.24, 25.07], [-11.16, 8.99, 24.09], [-12.36, 6.94, 23.53], [-13.06, 9.35, 22.9], [-13.74, 5.46, 22.33], [-12.58, 7.71, 21.3], [-11.62, 9.72, 20.65], [-14.01, 6.25, 20.19], [-13.69, 10.31, 19.73], [0.28, 0.93, 31.79], [-14.67, 8.7, 31.56], [0.74, 5.31, 30.92], [-0.46, 3.35, 30.53], [-14.44, 7.96, 29.41], [-15.63, 5.96, 28.97], [-0.21, 2.55, 28.29], [0.96, 4.58, 27.77], [0.28, 0.92, 26.79], [-14.71, 8.84, 26.28], [0.71, 5.4, 25.59], [-0.47, 3.37, 25.07], [-14.47, 7.99, 24.07], [-15.65, 5.93, 23.53], [-0.25, 2.45, 22.92], [0.94, 4.45, 22.44], [0.18, 0.82, 21.35], [-14.66, 8.71, 21.0], [0.32, 5.05, 20.33], [-0.33, 2.87, 19.68], [-1.22, 5.84, 31.79], [-1.79, 1.83, 31.56], [-2.56, 4.33, 30.92], [-3.76, 2.37, 30.53], [-1.56, 1.09, 29.41], [-0.96, 4.98, 28.97], [-3.51, 1.57, 28.29], [-2.33, 3.59, 27.77], [-1.22, 5.83, 26.79], [-1.84, 1.97, 26.28], [-2.59, 4.42, 25.59], [-3.76, 2.39, 25.07], [-1.64, 1.1, 24.08], [-1.02, 4.96, 23.56], [-3.59, 1.52, 22.89], [-2.32, 3.46, 22.33], [-1.53, 5.8, 21.36], [-1.92, 1.73, 20.91], [-2.29, 4.08, 20.11], [-3.76, 2.39, 19.62], [-4.52, 4.86, 31.79], [-3.29, 6.74, 31.56], [-5.85, 3.35, 30.92], [-5.25, 7.28, 30.53], [-3.06, 6.0, 29.41], [-4.25, 4.0, 28.97], [-5.0, 6.48, 28.29], [-5.62, 2.61, 27.77], [-4.51, 4.85, 26.79], [-3.33, 6.87, 26.28], [-5.88, 3.44, 25.59], [-5.26, 7.3, 25.07], [-3.11, 6.03, 24.11], [-4.24, 4.0, 23.53], [-4.97, 6.49, 22.87], [-5.63, 2.67, 22.29], [-4.33, 4.89, 21.28], [-3.51, 6.95, 20.76], [-5.71, 3.54, 20.14], [-5.4, 7.78, 19.64], [-7.81, 3.88, 31.79], [-6.59, 5.76, 31.56], [-7.35, 8.26, 30.92], [-8.55, 6.3, 30.53], [-6.36, 5.01, 29.41], [-7.54, 3.02, 28.97], [-8.3, 5.5, 28.29], [-7.12, 7.52, 27.77], [-7.81, 3.86, 26.79], [-6.63, 5.89, 26.28], [-7.38, 8.35, 25.59], [-8.55, 6.32, 25.07], [-6.33, 5.08, 24.08], [-7.52, 3.06, 23.52], [-8.22, 5.53, 22.9], [-7.1, 7.58, 22.32], [-7.73, 3.98, 21.26], [-6.5, 6.0, 20.84], [-7.5, 8.46, 20.16], [-8.39, 6.32, 19.69], [-9.31, 8.78, 31.79], [-9.88, 4.78, 31.56], [-10.64, 7.27, 30.92], [-11.84, 5.31, 30.53], [-9.65, 4.03, 29.41], [-9.04, 7.92, 28.97], [-11.59, 4.51, 28.29], [-10.42, 6.54, 27.77], [-9.3, 8.77, 26.79], [-9.92, 4.91, 26.28], [-10.67, 7.37, 25.59], [-11.85, 5.34, 25.07], [-9.62, 4.11, 24.06], [-9.02, 8.0, 23.59], [-11.62, 4.57, 22.88], [-10.37, 6.6, 22.41], [-9.32, 8.87, 21.42], [-9.83, 4.96, 21.02], [-10.47, 7.42, 20.17], [-11.84, 5.48, 20.14]], "largest_force_eV_per_A": 0.016}, "notes_on_the_results": {"warnings": ["The joined cell has rearranged, moving an atom of Ni in NiAs by 1.3 Å, and another search could end elsewhere.", "Alone, the slab of NiAs has rearranged, moving an atom of Ni by 2.3 Å. Its bare levels are that slab's, and the work is measured against it.", "The method joins the film to the table's slab again only where under 0.5 J/m² of work is left, so this joined cell is the search's own, and may not be the lowest. A lower one would have a higher work, and could have another line-up and dipole.", "The comparison with measurements had each search's own bare slabs and joined cell, so it doesn't test a work that is found this way."]}, "run_times": ["structure search with the learned potential PET-MAD and D3 (220 atoms): 476 s on 16 vCPUs (AMD EPYC).", "r²SCAN+rVV10 relaxation of a slab in our DFT code, 5 runs (100 to 220 atoms): 237 to 1,687 s each on 16 vCPUs (AMD EPYC, Intel Xeon).", "r²SCAN+rVV10 single point of a slab in our DFT code, 5 runs (100 to 220 atoms): 123 to 632 s each on 16 vCPUs (AMD EPYC, Intel Xeon).", "r²SCAN+rVV10 single point of the table's slab in our DFT code (100 atoms): 248 s on 16 vCPUs (AMD EPYC)."]}